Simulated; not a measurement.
{"formula": "La6Cu5Au", "space_group": "Immm", "property": "optical response and colour of a metal", "method": {"name": "r²SCAN", "program": "dft", "known_error": "In our tests on 21 metals, its reflectance near 633 nm missed the measured one by 4 percentage points in the median, but by 19 to 28 in copper, TiN and AuAl₂, and in an earlier test by 38 in VN."}, "notes": ["The spectrum is that of independent particles, without local fields or spin–orbit coupling. The free electrons' damping isn't calculated, but taken as 0.1 eV. The transitions between bands are smeared by 0.1 eV, and their lifetimes, which would smooth peaks and dips, are left out.", "A reflectance is a flat surface's at normal incidence, and the colour is that of its mirror reflection in daylight. They and ε are means over polarisations. The film is free-standing and has that mean ε, and the sunlight is AM1.5G. The sphere is far smaller than the wavelength, and a value for a range is a mean over photon energy. The dip is the lowest clear local minimum from 390 to 750 nm, and its place is only rough.", "r²SCAN puts the filled d bands of Cu too high, so any transitions from them begin too low, in a true metal by some tenths of an eV. r²SCAN misplaces the f levels of La, so the transitions from or to them are unreliable.", "The lowest plasmon is taken as the first energy at which ε₁ rises through zero with an ε₂ under 2, or under 5 if that zero is sharp. The strongest peak of energy loss can lie far higher. Over 8 eV ε₁ often grazes zero, so the plasmon can be many eV wide, and another zero could have counted. Its energy hasn't been tested against measurement."], "values": {"unscreened_plasma_energy_of_free_electrons_eV": 4.65, "least_unscreened_plasma_energy_over_polarisations_eV": 4.5, "polarisation_of_plasmon_and_onset": "none, as they are those of the mean ε", "lowest_plasmon_eV": 10.83, "interband_onset_eV": null, "reflectance_percent": {"450 nm": 48, "550 nm": 53, "633 nm": 51, "650 nm": 52}, "permittivity_at_633_nm": {"ε1": -1.4, "ε2": 16}, "dip_in_reflectance": {"wavelength_nm": 720, "reflectance_percent": 51}, "interband_ε2": {"0.5 eV": 36, "0.75 eV": 25, "1 eV": 20, "1.25 eV": 16, "1.5 eV": 14, "2 eV": 15, "3 eV": 8.6, "5 eV": 7.4}, "plasmonic_quality_−ε1/ε2_at_633_nm": 0.09, "colour_CIELAB": {"L*": 78, "a*": -6, "b*": 4, "C*": 7}, "sunlight_absorbed_by_an_opaque_piece_percent": 41, "daylight_through_a_10_nm_film_percent": 28, "width_of_hyperbolic_range_eV": 0.0, "absorption_of_a_small_sphere_in_water_um2_per_um3": {"400 to 700 nm": 23, "700 to 1350 nm": 7.9}, "mean_interband_ε2_from_800_to_2500_nm": 21}, "structure": {"cell": {"a": 5.187, "b": 7.355, "c": 15.567}, "sites": [["La", "4g", 0, 0.2438, 0], ["La", "8l", 0, 0.2534, 0.3309], ["Cu", "2b", 0, 0.5, 0.5], ["Cu", "4i", 0, 0, 0.1658], ["Cu", "4j", 0.5, 0, 0.3321], ["Au", "2c", 0.5, 0.5, 0]], "relaxed_in": "r²SCAN", "starting_structure": "a calculated one from the Alexandria database"}, "ground_state": {"method": "r²SCAN", "program": "dft", "energy_above_hull_meV_per_atom": 57, "magnetic_order": "none"}, "notes_on_the_results": {"notes": ["The free electrons' plasma energy is 4.65 eV (4.9 along a, 4.5 along b and 4.6 along c). The mean ε₁ first rises through zero at 3.76 eV, but with an ε₂ of 7.0 that is too damped to count as a plasmon. The lowest zero that is sharp, or has little loss, is the plasmon at 10.83 eV.", "Up to 8 eV, the mean ε₂ of the transitions between bands has local peaks of 9.7 at 4.5 eV and 9.6 at 5.5 eV. It is already over 1 at 0.3 eV, the lowest energy that is looked at, so no onset is given. A clear window, in which it stays under 1 just above the plasmon, is looked for only where the plasmon lies under 5 eV.", "Between 0.5 and 5 eV, a small sphere of it in water absorbs with its most prominent peak at 3.72 eV, where its cross-section for each volume is 46 μm² per μm³ and ε is −0.23 + 7.0i. By 5 eV that cross-section has risen further, to 69. The sphere's plasmon needs ε₁ near −3.5 and a small ε₂."]}, "run_times": {"this_property": ["r²SCAN single point with independent-particle optics (12 atoms, 192 k-points, 96-point k-mesh for the optics, 247 bands, k·p interpolation between the k-points): 5.6 min on 4 vCPUs (Intel Xeon)."]}}